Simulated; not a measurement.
{"property": "capture of carriers at a defect's level", "host": "α-Al₂O₃", "formula": "Al2O3", "space_group": "R-3c", "defect": "Si on a site of Al next to a vacancy of Al", "symbol": "Si_Al–v_Al", "level": "(+3/+2)", "series": ["Capture at the levels of Si_Al–v_Al in α-Al₂O₃", "Capture at the (+3/+2) level of Si_Al in α-Al₂O₃, alone and with a neighbouring defect", "Capture at the (+3/+2) level of v_Al in α-Al₂O₃, alone and with a neighbouring defect"], "method": "Every value is calculated by DFT, and not measured, in our plane-wave PAW DFT code. Each is under its method's name: the screened hybrid HSE06; DD-r²SCAN, which is r²SCAN with a share of 1/ε∞ = 0.322 of unscreened exact exchange; the middle-range hybrid HISS; or plain r²SCAN, whose gap is too narrow. The cell has 190 sites, on r²SCAN's lattice, with one mean-value k-point and smooth cutoffs centred on 510 eV (HSE06 and HISS) and 540 eV (DD-r²SCAN and r²SCAN). Each charge's start came from a search of many sites, shapes and spins in r²SCAN and HSE06, on an earlier build. HSE06 relaxed those starts. To find two states that a downhill path joins, one charge's structure is then given the other charge and relaxed. Each method relaxed both states at those spins, and followed each along the line through the minima, with closed shells kept unpolarised. Lower electronic states were searched for at both minima's structures, and not at the other points. The points take a looser SCF tolerance than the default, which moved a test's energy by under 0.2 meV. Where the carrier leaves its orbital on the defect, the difference of the two curves is extended as a straight line. Levels have Kumagai and Oba's correction (Phys. Rev. B 89, 195205), and count from that method's own band edges. The ions beyond the cell are added, as a second vibration that a point charge displaces, to the relaxation energies, Huang–Rhys factors, light, barriers and cross-sections. Cross-sections follow Alkauskas, Yan and Van de Walle (Phys. Rev. B 90, 075202), on each method's anharmonic curves. All take HSE06's electron–phonon coupling with the bands within 26 meV of the edge, uncorrected for the cell's charge, and a point charge's Sommerfeld factor at HSE06's harmonic mean mass. That analysis is by our own code. There is no spin–orbit coupling, dispersion term, vibrational entropy or narrowing of the gap by vibrations.", "lab_check": {"result": "This kind missed most of the marks that were set before it was compared with measurements. Only its levels passed. The figures are HSE06's, mostly for Si, Ge and GaN, and no gate oxide or silicon nitride was checked.", "levels": "Passed in HSE06 and DD-r²SCAN, and missed in the other two. 55 of 57 were found, and missed by 0.13 eV on average (10% of the gap), and by up to 0.67. DD-r²SCAN's missed by 0.13, HISS's by 0.18 and r²SCAN's by 0.28. Differences within a host missed by 0.14 eV, which is 90% of their mean size, though those over 0.2 eV had the right sign in 93% of pairs. The only three in oxides (Ga₂O₃ and ZnO) were all about 0.4 eV too shallow (34 to 71% of their depth). HSE06's gaps of GaN and AlN are 8% too narrow, and the other hybrids' 5 to 16% too wide. Oxides' gaps may be further off.", "relaxation_energies": "Missed. 20 were too large by 0.17 eV on average (53% of the measured mean), as an offset and not a factor, and the other hybrids' were larger still. In GaN about 0.07 eV of that comes from how the measured ones are defined. Changes within a host were good to 28%, and those over 0.1 eV had the right sign in 96% of pairs. Ten phonon energies were 37% too low, largely as they leave out the ions beyond the cell.", "light": "Missed. All 16 energies were too low, by 0.45 eV on average (17%; DD-r²SCAN's missed by 12% and HISS's by 11%) and by up to 1.3 in ZnO, though changes over 0.2 eV within a host all had the right sign. Ten widths in GaN were within 11% on average, but their order was unreliable.", "cross_sections": "Missed badly. 30 of 44 got a value. The 16 that release under three times their relaxation energy were off by a median factor of 10, and by up to 10⁵. The other 14 were off by a median factor of about 6,000, and by up to 10¹⁰ or more, nearly all too low, as were all 7 at attractive centres.", "barriers": "Missed. The cross-sections' own had a value for only 11, which missed by 0.02 eV on average, or as much as their size. Of the 16 classical barriers on the curves, 8 were under 0.1 eV, and the rest were 0.12 to 2.3 eV. So a high barrier or a small cross-section here doesn't show that the real capture is slow."}, "known_error": "A random sample, of 69 levels of 25 defects, was repeated in HSE06 in a cell about twice as large, at one k-point. In gaps over 2 eV the levels moved by 0.3% of the gap on average, the relaxation energies by 1.5% of their mean and the barriers by 5% of theirs. In narrower gaps those were 1.3%, 7% and 27%, the last mostly in a few cases. Cross-sections typically moved under twofold, but at worst by over 10⁵ (in Ge). By the later, fuller set of those repeats, about one in nine distances between the minima, and one in seven Huang–Rhys factors, moved by 10% or more. Searching 26 crossings in all coordinates changed their barriers by about 20% of their mean, and lowered 5 by over 0.1 eV. In a small cell, VASP's HSE06 repeated 172 sums of the two relaxation energies to 0.3% of their mean in the wider gaps, and to 0.5% in the narrower. In one more it ended in another electronic state, and was 55% higher. A barrier that rests on an extended curve is rough. Searching 61 defects again, with three times the random moves, found a lower state at 7 of their 183 stable charges (4%).", "definitions": "Q is the mass-weighted distance along the straight line from the higher charge's minimum (x = 0) to the lower's (x = 1). A charge's relaxation energy is its energy at the other's structure above its own minimum. Its phonon energy is from the cell's curvature along Q about that minimum, and its Huang–Rhys factor counts the phonons in its relaxation. A barrier on the curves is the least classical energy at which the two states meet, with the carrier at its band's edge. Tunnelling or a crossing off the line can make a real activation energy far lower, and a repulsive centre's field adds to it. Marcus's is (released − λ)²/4λ, for the mean relaxation energy λ, where the two are within twofold. A capture is inverted if it releases more than the final charge's relaxation energy. Light's energies are vertical ones, between the level and that band's edge. They're given where they lie in the gap and both charges keep the carrier on the defect, and don't show that it glows. A width is at half height, for a Gaussian. It takes one vibration along the line for all those in the cell, and so is narrower than they would give wherever soft and stiff ones both take part. A cross-section is for direct capture by many phonons alone, into one final structure, and is the coefficient over √(3kT/m), with the density-of-states mass. It leaves out capture through excited or hydrogen-like states, other vibrations, Auger capture and light, so a real one can be far larger. The carrier is taken to be in its band, though many oxides trap holes by themselves. A host's atom between the sites, with an empty site beside it, has sometimes just swung aside by about 1 Å, with its bonds whole. A small v is a vacancy.", "notes_with_values_in_HSE06_unless_they_name_another_method": ["Some of these results are doubtful; see the notes after them."], "band_gap_eV": {"HSE06": 8.11, "DD-r²SCAN": 10.15, "HISS": 9.45, "r²SCAN": 7.15}, "level_above_valence_band_eV": {"HSE06": 0.23, "DD-r²SCAN": 1.24, "HISS": 0.76, "r²SCAN": -0.51}, "distance_between_the_minima_u½Å": {"HSE06": 1.76, "DD-r²SCAN": 1.87, "HISS": 1.85, "r²SCAN": 1.1}, "longest_move_of_an_atom_Å": {"HSE06": 0.17, "DD-r²SCAN": 0.18, "HISS": 0.18, "r²SCAN": 0.1}, "part_of_each_relaxation_energy_from_ions_beyond_the_cell_eV": 0.39, "states": [{"charge": 3, "net_spin_μB": 3, "structure_in_HSE06": "One Si lies on a 6-fold site of Al, with 5 O at 1.69 to 1.80 Å. A 6-fold site of Al is empty, 2.65 Å from the Si. Of the host's other atoms, these have drawn together: O–O from 2.73 to 1.31 Å. Of the host's other atoms, these have drawn apart: O–Al from 1.97 to 3.04 Å.", "relaxation_is_a_rough_one_from_an_extended_curve_in": "HSE06 and r²SCAN", "relaxation_energy_eV": {"HSE06": 1.48, "DD-r²SCAN": 1.71, "HISS": 1.73, "r²SCAN": 0.67}, "phonon_energy_meV": {"HSE06": 61, "DD-r²SCAN": 63, "HISS": 64, "r²SCAN": 45}, "Huang_Rhys_factor": {"HSE06": 22.0, "DD-r²SCAN": 24.0, "HISS": 24.0, "r²SCAN": 9.7}}, {"charge": 2, "net_spin_μB": 2, "structure_in_HSE06": "One Si lies on a 6-fold site of Al, with 5 O at 1.72 to 1.82 Å. A 6-fold site of Al is empty, 2.58 Å from the Si. Of the host's other atoms, these have drawn together: O–O from 2.73 to 1.47 Å. Of the host's other atoms, these have drawn apart: O–Al from 1.97 to 2.93 Å.", "relaxation_energy_eV": {"HSE06": 1.34, "DD-r²SCAN": 1.78, "HISS": 1.77, "r²SCAN": 0.77}, "phonon_energy_meV": {"HSE06": 58, "DD-r²SCAN": 60, "HISS": 60, "r²SCAN": 55}, "Huang_Rhys_factor": {"HSE06": 20.0, "DD-r²SCAN": 27.0, "HISS": 26.0, "r²SCAN": 10.0}}], "electron_capture": {"reaction": "Si_Al–v_Al(+3) + e⁻ → Si_Al–v_Al(+2)", "centre": "attractive", "energy_released_eV": {"HSE06": 7.89, "DD-r²SCAN": 8.91, "HISS": 8.68, "r²SCAN": 7.66}, "barrier_rests_on_an_extended_curve_in": "DD-r²SCAN, HISS and r²SCAN", "barrier_on_the_curves_eV": {"HSE06": "not found, as the level stops moving", "DD-r²SCAN": "over 2.5", "HISS": "over 2.5", "r²SCAN": "over 2.5"}, "Marcus's_barrier_eV": {"HSE06": "over 2.5", "DD-r²SCAN": "over 2.5", "HISS": "over 2.5", "r²SCAN": "over 2.5"}, "emitted_light_eV": {"HSE06": 6.55, "DD-r²SCAN": 7.13, "HISS": 6.91, "r²SCAN": 6.89}, "its_width_at_0_K_eV": {"HSE06": 0.58, "r²SCAN": 0.58}, "doubts_on_the_cross_section": "An attractive centre often captures much faster through its hydrogen-like states.", "direct_multiphonon_cross_section_at_300_K_cm²": {"DD-r²SCAN": "under 1e-24", "HISS": "under 1e-24", "r²SCAN": "under 1e-24"}, "in_HSE06": {"coupling_eV_per_u½Å": 0.018, "coupling_taken_at": "Si_Al–v_Al(+3)", "Sommerfeld_factor_at_300_K": 30.0}}, "hole_capture": {"reaction": "Si_Al–v_Al(+2) + h⁺ → Si_Al–v_Al(+3)", "centre": "repulsive", "energy_released_eV": {"HSE06": 0.23, "DD-r²SCAN": 1.24, "HISS": 0.76, "r²SCAN": -0.51}, "barrier_rests_on_an_extended_curve_in": "HSE06 and DD-r²SCAN", "barrier_on_the_curves_eV": {"DD-r²SCAN": 0.05}, "Marcus's_barrier_eV": {"HSE06": 0.25, "DD-r²SCAN": 0.04, "HISS": 0.14, "r²SCAN": 0.53}, "absorbed_light_that_frees_the_carrier_eV": {"HSE06": 1.56, "DD-r²SCAN": 3.02, "HISS": 2.53, "r²SCAN": 0.26}, "doubts_on_the_cross_section": "A point charge overstates the repulsion of so heavy or weakly screened a carrier.", "direct_multiphonon_cross_section_at_300_K_cm²": {"HSE06": "under 1e-24", "DD-r²SCAN": 3.5e-21, "HISS": 7.8e-23}, "in_HSE06": {"coupling_eV_per_u½Å": 0.018, "coupling_taken_at": "Si_Al–v_Al(+3)", "Sommerfeld_factor_at_300_K": 5.9e-06}}, "agreement_between_methods": {"the_level_lies": {"in the gap's lower half": "HSE06, DD-r²SCAN and HISS", "outside the gap": "r²SCAN"}, "the_lower_barrier_on_the_curves_is": {"the hole's": "DD-r²SCAN, HISS and r²SCAN"}, "the_electron's_capture_is": {"inverted": "HSE06, DD-r²SCAN, HISS and r²SCAN"}, "the_hole's_capture_is": {"not inverted": "HSE06, DD-r²SCAN, HISS and r²SCAN"}, "range_of_λ_among_the_hybrids_as_percent_of_its_mean": 21}, "atoms_in_HSE06": {"orbital_that_takes_the_carrier": "By Löwdin's projections at x = 0.5 and one k-point, which can make like atoms differ, it has 41% on O1 (mostly p) and 24% on O6 (mostly p), and 3% on the half of the atoms that is furthest from the defect.", "bonds_and_near_distances_that_change_most_Å_from_+3_to_+2": ["O1–Al4 2.220 → 2.016", "O6–O1 1.306 → 1.473", "O1–Al1 2.233 → 2.076", "O6–Al3 2.072 → 1.919", "Al4–O12 1.832 → 1.940", "O1–O4 3.247 → 3.337", "Al2–O11 1.871 → 1.947", "O6–O9 2.610 → 2.671", "O6–O8 3.825 → 3.867"], "shortest_distances_between_a_vacancy's_neighbours_Å": ["O–O 1.31 → 1.47 (2.73 in the perfect crystal)", "O–O 2.47 → 2.49 (2.53 in the perfect crystal)", "O–O 2.53 → 2.56 (2.62 in the perfect crystal)", "O–O 2.59 → 2.57 (2.53 in the perfect crystal)", "O–O 2.61 → 2.67 (2.62 in the perfect crystal)", "O–O 2.67 → 2.69 (2.87 in the perfect crystal)"], "columns": "atom | place at x = 0, in Å from the defect's middle | move to x = 1, in Å | moments at x = 0 and 1, in μB | Bader charges likewise", "nearest_atoms": ["Si1 | 0.11 -0.02 1.32 | -0.04 0.00 -0.07 | 0.01 0.00 | 3.29 3.29", "O1 | -1.20 -0.96 -1.46 | 0.04 -0.07 -0.08 | 0.53 0.04 | -0.39 -0.80", "O2 | 1.53 -0.08 2.22 | -0.02 0.00 -0.02 | 0.00 0.00 | -1.72 -1.71", "O3 | 0.67 -1.26 0.22 | 0.02 0.00 -0.01 | 0.01 0.00 | -1.68 -1.69", "O4 | 0.60 1.21 0.16 | 0.02 0.02 -0.01 | 0.02 0.01 | -1.67 -1.68", "O5 | -0.84 1.30 2.04 | -0.01 0.01 -0.02 | 0.00 0.00 | -1.69 -1.69", "O6 | -1.63 -0.25 -0.45 | 0.01 -0.03 0.09 | 0.34 0.00 | -0.59 -0.92", "O7 | -0.95 -1.27 2.08 | -0.01 -0.01 0.00 | 0.00 0.00 | -1.70 -1.70", "O8 | 1.76 0.14 -2.18 | 0.00 0.00 0.00 | 0.71 0.72 | -1.07 -1.06", "O9 | -1.19 1.60 -2.24 | 0.02 -0.02 0.01 | 0.73 0.73 | -1.04 -1.04", "Al1 | -0.04 -2.70 -0.68 | -0.05 0.09 -0.05 | 0.01 0.00 | 2.59 2.59", "Al2 | -2.60 1.46 -0.94 | 0.06 -0.09 0.04 | 0.02 0.01 | 2.59 2.59", "Al3 | -2.55 -1.48 0.94 | 0.01 0.04 -0.08 | 0.01 0.00 | 2.58 2.59", "O10 | 1.59 -2.64 2.22 | 0.00 0.00 0.01 | 0.00 0.00 | -1.72 -1.72", "Al4 | -2.67 -1.28 -3.09 | 0.10 -0.01 0.13 | 0.01 0.00 | 2.58 2.58", "O11 | -3.20 2.70 -2.20 | 0.01 -0.03 0.01 | 0.13 0.12 | -1.63 -1.63", "O12 | -3.99 -1.36 -4.36 | 0.04 0.01 0.04 | 0.00 0.00 | -1.73 -1.72"]}, "curves_in_HSE06": {"columns": "x | Q in u½Å | the cell's energy in eV above its own minimum, of Si_Al–v_Al(+3) | of Si_Al–v_Al(+2). Brackets mark a point that the curve leaves out, as one charge's electrons are changing their state there or before it, and a dash one that wasn't obtained.", "points": ["-1.24 | -2.18 | 2.500 | –", "-0.92 | -1.62 | 1.410 | (2.865)", "-0.63 | -1.10 | 0.621 | (1.962)", "-0.33 | -0.59 | 0.167 | 1.388", "0.00 | 0.00 | 0.000 | 0.942", "0.25 | 0.44 | 0.081 | 0.612", "0.50 | 0.88 | 0.297 | 0.296", "0.75 | 1.32 | (0.579) | 0.076", "1.00 | 1.76 | (0.832) | 0.000", "1.34 | 2.36 | (1.090) | 0.145", "1.69 | 2.98 | – | 0.602", "2.05 | 3.61 | – | 1.401", "2.43 | 4.28 | – | 2.593"]}, "host_crystal": {"primitive_cell_Å": ["-4.7596 0.0000 0.0000", "2.3798 -4.1219 0.0000", "-2.3798 1.3740 4.3321"], "supercell_matrix": [[-2, -3, -1], [0, 2, -1], [3, 0, -1]], "nearest_image_Å": 12.7, "means_over_directions_in_r²SCAN": {"optical_permittivity": 3.1, "static_permittivity": 10.1, "mean_longitudinal_optical_phonon_meV": 108}, "masses_of_one_band_and_valley_in_HSE06": {"electron": {"density_of_states": 0.38, "harmonic_mean": 0.38}, "hole": {"density_of_states": 2.1, "harmonic_mean": 0.9}}}, "notes_on_the_results": {"notes_with_values_in_HSE06_unless_they_name_another_method": ["The search for starts, in HSE06 or r²SCAN, met a state well under its own lowest Si_Al–v_Al(+3), at this charge or another, in which the host had rearranged further or another defect had formed. That state wasn't taken as a start.", "The search for starts, in HSE06 or r²SCAN, met a state well under its own lowest Si_Al–v_Al(+2), at this charge or another, in which the host had rearranged further or another defect had formed. That state wasn't taken as a start.", "In the search for starts this pair at +3 lay above its separated parts at every Fermi level, so there it isn't bound, and would last only while they can't move.", "In HSE06 the level stops moving along the line before it reaches the conduction band. An excited state, which an extended curve may follow, or other motions could still take it there, so this doesn't show that electrons are captured slowly.", "In HSE06 the carrier moves to other atoms on the way to the conduction band, and the curves follow it. Its first orbital might still reach the band.", "In HSE06, DD-r²SCAN and HISS the carrier changes its orbital on the defect between the minima. The curves keep to one orbital, so barriers beyond that change are less sure.", "In r²SCAN the level lies outside the gap, so one of the two charges would give up its carrier to a band."]}, "run_times": ["HSE06 relaxation and search for lower electronic states in our DFT code, 3 runs (189 atoms): 23 to 29 s each on one H100.", "HSE06 in our DFT code: both charges' relaxations, the points of both curves, and the searches for lower electronic states (189 atoms): 187 s on one H100.", "HSE06 relaxation of the perfect supercell, and band edges in the primitive cell, in our DFT code (190 atoms): 22 s on one H200.", "HSE06 electron–phonon couplings with the band edges in our DFT code (189 atoms): 143 s on one H100.", "DD-r²SCAN in our DFT code: both charges' relaxations, the points of both curves, and the searches for lower electronic states (189 atoms): 268 s on one H100.", "DD-r²SCAN relaxation of the perfect supercell, and band edges in the primitive cell, in our DFT code (190 atoms): 14 s on one H200.", "HISS in our DFT code: both charges' relaxations, the points of both curves, and the searches for lower electronic states (189 atoms): 277 s on one H100.", "HISS relaxation of the perfect supercell, and band edges in the primitive cell, in our DFT code (190 atoms): 28 s on one H200.", "r²SCAN in our DFT code: both charges' relaxations, the points of both curves, and the searches for lower electronic states (189 atoms): 889 s on 32 vCPUs (AMD EPYC 9755).", "r²SCAN relaxation of the perfect supercell, and band edges in the primitive cell, in our DFT code (190 atoms): 12 s on 32 vCPUs (AMD EPYC)."]}